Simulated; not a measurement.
{"formula": "Bi12MnO20", "space_group": "C2", "property": "infrared spectrum", "method": {"name": "r²SCAN+U (U = 1.7 eV on Mn), from the harmonic vibrations at Γ and the Born charges, with those charges from Berry phases, and with the electronic permittivity in PBEsol+U (U = 3.9 eV on Mn)", "program": "dft", "known_error": "In our tests of r²SCAN on 200 measured infrared and Raman lines of 41 crystals, half of the frequencies were within 1.6% and nine in ten within 7%, soft ones worst, but no intensity was compared with a measurement; none of those tests was on a magnet."}, "notes": ["By symmetry, the optical modes are 48A + 48B, seen in both Raman and infrared spectra.", "Only a few kinds of bond are examined in naming a mode's motion, so it may also stretch others.", "The magnetic order has less symmetry than the atoms, and the modes are averaged over its domains, so any splitting that it causes is left out.", "The lines are at their harmonic, transverse frequencies. Stability away from Γ wasn't calculated. Intensities are areas, averaged over directions and for a mole of the formula as it's written. A relative one has the largest as 100. Brackets give the direction of the field that is absorbed. Only the main shares of the kinetic energy are given.", "r²SCAN can greatly overstate the polar distortion of a salt of Pb or Bi, and the frequencies and the static permittivity may then be well off.", "The values leave out spin–orbit coupling.", "The remaining notes are on the crystal's structure and ground state.", "In our tests on oxides, the gap in r²SCAN with a U missed measured ones by 0.5 eV on average, and was about as often too wide as too narrow.", "r²SCAN+U can choose the wrong magnetic order, or give one to a crystal that really has none."], "caution": "Some of these results are doubtful; see the notes after them.", "values": {"infrared_active_lines": 96, "strongest_line_cm-1": 314, "its_intensity_km_per_mol": 1987, "total_intensity_km_per_mol": 34769, "highest_polar_longitudinal_frequency_cm-1": 706, "lines": [{"frequency_cm-1": 39, "symmetry": "B (⊥ b)", "relative_intensity": 6, "raman_active": true, "kinetic_energy": "Bi 94%"}, {"frequency_cm-1": 43, "symmetry": "A (∥ b)", "relative_intensity": 7, "raman_active": true, "kinetic_energy": "Bi 94%"}, {"frequency_cm-1": 46, "symmetry": "B (⊥ b)", "relative_intensity": 7, "raman_active": true, "kinetic_energy": "Bi 93%"}, {"frequency_cm-1": 48, "symmetry": "A (∥ b)", "relative_intensity": 6, "raman_active": true, "kinetic_energy": "Bi 90%"}, {"frequency_cm-1": 49, "symmetry": "B (⊥ b)", "relative_intensity": 4, "raman_active": true, "kinetic_energy": "Bi 95%"}, {"frequency_cm-1": 52, "symmetry": "B (⊥ b)", "relative_intensity": 4, "raman_active": true, "kinetic_energy": "Bi 92%"}, {"frequency_cm-1": 53, "symmetry": "B (⊥ b)", "relative_intensity": 2, "raman_active": true, "kinetic_energy": "Bi 94%"}, {"frequency_cm-1": 55, "symmetry": "A (∥ b)", "relative_intensity": 0, "raman_active": true, "kinetic_energy": "Bi 94%"}, {"frequency_cm-1": 59, "symmetry": "B (⊥ b)", "relative_intensity": 0, "raman_active": true, "kinetic_energy": "Bi 93%"}, {"frequency_cm-1": 63, "symmetry": "A (∥ b)", "relative_intensity": 2, "raman_active": true, "kinetic_energy": "Bi 91%"}, {"frequency_cm-1": 66, "symmetry": "A (∥ b)", "relative_intensity": 1, "raman_active": true, "kinetic_energy": "Bi 95%"}, {"frequency_cm-1": 67, "symmetry": "A (∥ b)", "relative_intensity": 0, "raman_active": true, "kinetic_energy": "Bi 96%"}, {"frequency_cm-1": 82, "symmetry": "A (∥ b)", "relative_intensity": 2, "raman_active": true, "kinetic_energy": "Bi 88%"}, {"frequency_cm-1": 82, "symmetry": "B (⊥ b)", "relative_intensity": 5, "raman_active": true, "kinetic_energy": "Bi 88%"}, {"frequency_cm-1": 83, "symmetry": "B (⊥ b)", "relative_intensity": 1, "raman_active": true, "kinetic_energy": "Bi 87%"}, {"frequency_cm-1": 84, "symmetry": "A (∥ b)", "relative_intensity": 0, "raman_active": true, "kinetic_energy": "Bi 86%"}, {"frequency_cm-1": 87, "symmetry": "A (∥ b)", "relative_intensity": 4, "raman_active": true, "kinetic_energy": "Bi 91%"}, {"frequency_cm-1": 87, "symmetry": "A (∥ b)", "relative_intensity": 4, "raman_active": true, "kinetic_energy": "Bi 80%, O 19%"}, {"frequency_cm-1": 94, "symmetry": "A (∥ b)", "relative_intensity": 23, "raman_active": true, "kinetic_energy": "Bi 73%, O 25%"}, {"frequency_cm-1": 96, "symmetry": "B (⊥ b)", "relative_intensity": 52, "raman_active": true, "kinetic_energy": "Bi 60%, O 29%"}, {"frequency_cm-1": 97, "symmetry": "B (⊥ b)", "relative_intensity": 5, "raman_active": true, "kinetic_energy": "Bi 82%, O 17%"}, {"frequency_cm-1": 99, "symmetry": "A (∥ b)", "relative_intensity": 2, "raman_active": true, "kinetic_energy": "Bi 75%, O 21%"}, {"frequency_cm-1": 99, "symmetry": "B (⊥ b)", "relative_intensity": 22, "raman_active": true, "kinetic_energy": "Bi 79%, O 19%"}, {"frequency_cm-1": 105, "symmetry": "B (⊥ b)", "relative_intensity": 26, "raman_active": true, "kinetic_energy": "Bi 77%, O 20%"}, {"frequency_cm-1": 110, "symmetry": "A (∥ b)", "relative_intensity": 3, "raman_active": true, "kinetic_energy": "Bi 86%"}, {"frequency_cm-1": 111, "symmetry": "B (⊥ b)", "relative_intensity": 4, "raman_active": true, "kinetic_energy": "Bi 80%, O 18%"}, {"frequency_cm-1": 112, "symmetry": "B (⊥ b)", "relative_intensity": 7, "raman_active": true, "kinetic_energy": "Bi 89%"}, {"frequency_cm-1": 115, "symmetry": "B (⊥ b)", "relative_intensity": 19, "raman_active": true, "kinetic_energy": "Bi 51%, O 29%, Mn 20%"}, {"frequency_cm-1": 116, "symmetry": "A (∥ b)", "relative_intensity": 8, "raman_active": true, "kinetic_energy": "Bi 47%, O 43%"}, {"frequency_cm-1": 125, "symmetry": "B (⊥ b)", "relative_intensity": 38, "raman_active": true, "kinetic_energy": "Bi 46%, O 36%, Mn 18%"}, {"frequency_cm-1": 125, "symmetry": "A (∥ b)", "relative_intensity": 11, "raman_active": true, "kinetic_energy": "Bi 70%, O 20%"}, {"frequency_cm-1": 126, "symmetry": "A (∥ b)", "relative_intensity": 5, "raman_active": true, "kinetic_energy": "Bi 86%"}, {"frequency_cm-1": 128, "symmetry": "B (⊥ b)", "relative_intensity": 0, "raman_active": true, "kinetic_energy": "Bi 79%, O 20%"}, {"frequency_cm-1": 129, "symmetry": "A (∥ b)", "relative_intensity": 7, "raman_active": true, "kinetic_energy": "Bi 83%"}, {"frequency_cm-1": 130, "symmetry": "B (⊥ b)", "relative_intensity": 10, "raman_active": true, "kinetic_energy": "Bi 76%, O 19%"}, {"frequency_cm-1": 138, "symmetry": "A (∥ b)", "relative_intensity": 9, "raman_active": true, "kinetic_energy": "O 61%, Bi 35%"}, {"frequency_cm-1": 144, "symmetry": "A (∥ b)", "relative_intensity": 2, "raman_active": true, "kinetic_energy": "Bi 68%, O 32%"}, {"frequency_cm-1": 158, "symmetry": "A (∥ b)", "relative_intensity": 0, "raman_active": true, "kinetic_energy": "O 67%, Bi 32%"}, {"frequency_cm-1": 166, "symmetry": "B (⊥ b)", "relative_intensity": 15, "raman_active": true, "kinetic_energy": "O 86%"}, {"frequency_cm-1": 167, "symmetry": "A (∥ b)", "relative_intensity": 0, "raman_active": true, "kinetic_energy": "O 76%, Bi 23%"}, {"frequency_cm-1": 168, "symmetry": "B (⊥ b)", "relative_intensity": 33, "raman_active": true, "kinetic_energy": "O 89%"}, {"frequency_cm-1": 184, "symmetry": "B (⊥ b)", "relative_intensity": 0, "raman_active": true, "kinetic_energy": "O 87%"}, {"frequency_cm-1": 187, "symmetry": "B (⊥ b)", "relative_intensity": 15, "raman_active": true, "kinetic_energy": "O 91%"}, {"frequency_cm-1": 192, "symmetry": "A (∥ b)", "relative_intensity": 3, "raman_active": true, "kinetic_energy": "O 95%"}, {"frequency_cm-1": 202, "symmetry": "A (∥ b)", "relative_intensity": 3, "raman_active": true, "kinetic_energy": "O 80%, Bi 20%"}, {"frequency_cm-1": 206, "symmetry": "B (⊥ b)", "relative_intensity": 26, "raman_active": true, "kinetic_energy": "O 85%"}, {"frequency_cm-1": 211, "symmetry": "B (⊥ b)", "relative_intensity": 3, "raman_active": true, "kinetic_energy": "O 85%"}, {"frequency_cm-1": 214, "symmetry": "A (∥ b)", "relative_intensity": 12, "raman_active": true, "kinetic_energy": "O 94%"}, {"frequency_cm-1": 227, "symmetry": "B (⊥ b)", "relative_intensity": 68, "raman_active": true, "kinetic_energy": "O 88%"}, {"frequency_cm-1": 227, "symmetry": "A (∥ b)", "relative_intensity": 96, "raman_active": true, "kinetic_energy": "O 89%"}, {"frequency_cm-1": 234, "symmetry": "B (⊥ b)", "relative_intensity": 50, "raman_active": true, "kinetic_energy": "O 88%"}, {"frequency_cm-1": 252, "symmetry": "B (⊥ b)", "relative_intensity": 2, "raman_active": true, "kinetic_energy": "O 90%"}, {"frequency_cm-1": 256, "symmetry": "A (∥ b)", "relative_intensity": 4, "raman_active": true, "kinetic_energy": "O 87%"}, {"frequency_cm-1": 270, "symmetry": "B (⊥ b)", "relative_intensity": 31, "raman_active": true, "kinetic_energy": "O 90%"}, {"frequency_cm-1": 271, "symmetry": "A (∥ b)", "relative_intensity": 7, "raman_active": true, "kinetic_energy": "O 89%"}, {"frequency_cm-1": 275, "symmetry": "A (∥ b)", "relative_intensity": 7, "raman_active": true, "kinetic_energy": "O 93%"}, {"frequency_cm-1": 280, "symmetry": "B (⊥ b)", "relative_intensity": 57, "raman_active": true, "kinetic_energy": "O 85%"}, {"frequency_cm-1": 283, "symmetry": "A (∥ b)", "relative_intensity": 18, "raman_active": true, "kinetic_energy": "O 91%"}, {"frequency_cm-1": 289, "symmetry": "B (⊥ b)", "relative_intensity": 13, "raman_active": true, "kinetic_energy": "O 94%"}, {"frequency_cm-1": 298, "symmetry": "A (∥ b)", "relative_intensity": 44, "raman_active": true, "kinetic_energy": "O 92%"}, {"frequency_cm-1": 300, "symmetry": "B (⊥ b)", "relative_intensity": 73, "raman_active": true, "kinetic_energy": "O 86%"}, {"frequency_cm-1": 312, "symmetry": "A (∥ b)", "relative_intensity": 36, "raman_active": true, "kinetic_energy": "O 91%"}, {"frequency_cm-1": 314, "symmetry": "B (⊥ b)", "relative_intensity": 100, "raman_active": true, "kinetic_energy": "O 88%", "motion": "stretches Bi–O"}, {"frequency_cm-1": 324, "symmetry": "A (∥ b)", "relative_intensity": 9, "raman_active": true, "kinetic_energy": "O 91%", "motion": "stretches Bi–O"}, {"frequency_cm-1": 354, "symmetry": "A (∥ b)", "relative_intensity": 2, "raman_active": true, "kinetic_energy": "O 95%", "motion": "stretches Bi–O"}, {"frequency_cm-1": 357, "symmetry": "B (⊥ b)", "relative_intensity": 22, "raman_active": true, "kinetic_energy": "O 93%", "motion": "stretches Bi–O"}, {"frequency_cm-1": 359, "symmetry": "A (∥ b)", "relative_intensity": 11, "raman_active": true, "kinetic_energy": "O 94%", "motion": "stretches Bi–O"}, {"frequency_cm-1": 365, "symmetry": "A (∥ b)", "relative_intensity": 0, "raman_active": true, "kinetic_energy": "O 95%", "motion": "stretches Bi–O"}, {"frequency_cm-1": 365, "symmetry": "B (⊥ b)", "relative_intensity": 2, "raman_active": true, "kinetic_energy": "O 95%", "motion": "stretches Bi–O"}, {"frequency_cm-1": 374, "symmetry": "A (∥ b)", "relative_intensity": 2, "raman_active": true, "kinetic_energy": "O 93%", "motion": "stretches Bi–O"}, {"frequency_cm-1": 378, "symmetry": "B (⊥ b)", "relative_intensity": 0, "raman_active": true, "kinetic_energy": "O 94%", "motion": "stretches Bi–O"}, {"frequency_cm-1": 380, "symmetry": "B (⊥ b)", "relative_intensity": 0, "raman_active": true, "kinetic_energy": "O 94%", "motion": "stretches Bi–O"}, {"frequency_cm-1": 451, "symmetry": "A (∥ b)", "relative_intensity": 3, "raman_active": true, "kinetic_energy": "O 98%", "motion": "stretches Bi–O"}, {"frequency_cm-1": 452, "symmetry": "B (⊥ b)", "relative_intensity": 64, "raman_active": true, "kinetic_energy": "O 95%", "motion": "stretches Bi–O"}, {"frequency_cm-1": 455, "symmetry": "A (∥ b)", "relative_intensity": 3, "raman_active": true, "kinetic_energy": "O 98%", "motion": "stretches Bi–O"}, {"frequency_cm-1": 457, "symmetry": "A (∥ b)", "relative_intensity": 91, "raman_active": true, "kinetic_energy": "O 97%", "motion": "stretches Bi–O"}, {"frequency_cm-1": 460, "symmetry": "B (⊥ b)", "relative_intensity": 94, "raman_active": true, "kinetic_energy": "O 97%", "motion": "stretches Bi–O"}, {"frequency_cm-1": 483, "symmetry": "A (∥ b)", "relative_intensity": 4, "raman_active": true, "kinetic_energy": "O 95%", "motion": "stretches Bi–O"}, {"frequency_cm-1": 486, "symmetry": "B (⊥ b)", "relative_intensity": 29, "raman_active": true, "kinetic_energy": "O 88%", "motion": "stretches Bi–O"}, {"frequency_cm-1": 489, "symmetry": "B (⊥ b)", "relative_intensity": 1, "raman_active": true, "kinetic_energy": "O 96%", "motion": "stretches Bi–O"}, {"frequency_cm-1": 505, "symmetry": "B (⊥ b)", "relative_intensity": 87, "raman_active": true, "kinetic_energy": "O 81%, Mn 18%", "motion": "stretches Bi–O"}, {"frequency_cm-1": 523, "symmetry": "B (⊥ b)", "relative_intensity": 53, "raman_active": true, "kinetic_energy": "O 96%", "motion": "stretches Bi–O"}, {"frequency_cm-1": 526, "symmetry": "A (∥ b)", "relative_intensity": 60, "raman_active": true, "kinetic_energy": "O 97%", "motion": "stretches Bi–O"}, {"frequency_cm-1": 528, "symmetry": "B (⊥ b)", "relative_intensity": 29, "raman_active": true, "kinetic_energy": "O 94%", "motion": "stretches Bi–O"}, {"frequency_cm-1": 552, "symmetry": "A (∥ b)", "relative_intensity": 2, "raman_active": true, "kinetic_energy": "O 97%", "motion": "stretches Bi–O"}, {"frequency_cm-1": 556, "symmetry": "A (∥ b)", "relative_intensity": 0, "raman_active": true, "kinetic_energy": "O 91%", "motion": "stretches Bi–O"}, {"frequency_cm-1": 568, "symmetry": "B (⊥ b)", "relative_intensity": 8, "raman_active": true, "kinetic_energy": "O 96%", "motion": "stretches Bi–O"}, {"frequency_cm-1": 581, "symmetry": "B (⊥ b)", "relative_intensity": 39, "raman_active": true, "kinetic_energy": "O 94%", "motion": "stretches Bi–O"}, {"frequency_cm-1": 586, "symmetry": "A (∥ b)", "relative_intensity": 39, "raman_active": true, "kinetic_energy": "O 93%", "motion": "stretches Bi–O"}, {"frequency_cm-1": 608, "symmetry": "B (⊥ b)", "relative_intensity": 30, "raman_active": true, "kinetic_energy": "O 94%", "motion": "stretches Bi–O"}, {"frequency_cm-1": 621, "symmetry": "B (⊥ b)", "relative_intensity": 5, "raman_active": true, "kinetic_energy": "O 92%", "motion": "stretches Bi–O"}, {"frequency_cm-1": 623, "symmetry": "A (∥ b)", "relative_intensity": 1, "raman_active": true, "kinetic_energy": "O 95%", "motion": "stretches Bi–O"}, {"frequency_cm-1": 626, "symmetry": "A (∥ b)", "relative_intensity": 0, "raman_active": true, "kinetic_energy": "O 96%", "motion": "stretches Bi–O"}, {"frequency_cm-1": 630, "symmetry": "A (∥ b)", "relative_intensity": 0, "raman_active": true, "kinetic_energy": "O 96%", "motion": "stretches Bi–O"}, {"frequency_cm-1": 684, "symmetry": "A (∥ b)", "relative_intensity": 9, "raman_active": true, "kinetic_energy": "O 93%", "motion": "stretches Mn–O"}, {"frequency_cm-1": 695, "symmetry": "B (⊥ b)", "relative_intensity": 27, "raman_active": true, "kinetic_energy": "O 73%, Mn 27%", "motion": "stretches Mn–O antisymmetrically"}]}, "structure": {"cell": {"a": 14.441, "b": 10.194, "c": 10.191, "beta": 134.83}, "sites": [["Bi", "4c", 0.0167, 0, 0.3354], ["Bi", "4c", 0.019, 0.648, 0.7005], ["Bi", "4c", 0.1744, 0.3089, 0.8511], ["Bi", "4c", 0.1761, 0.1439, 0.1942], ["Bi", "4c", 0.1786, 0.5048, 0.1616], ["Bi", "4c", 0.1881, 0.343, 0.5124], ["Mn", "2a", 0, 0.8256, 0], ["O", "4c", 0.0092, 0.4593, 0.258], ["O", "4c", 0.014, 0.1892, 0.7645], ["O", "4c", 0.0999, 0.9261, 0.0028], ["O", "4c", 0.1093, 0.7437, 0.2239], ["O", "4c", 0.1312, 0.071, 0.6204], ["O", "4c", 0.1351, 0.5761, 0.6473], ["O", "4c", 0.1955, 0.6336, 0.002], ["O", "4c", 0.197, 0.0244, 0.3955], ["O", "4c", 0.2463, 0.3166, 0.3765], ["O", "4c", 0.2457, 0.3399, 0.1115]], "relaxed_in": "r²SCAN+U (U = 1.7 eV on Mn)", "starting_structure": "a measured one from the Crystallography Open Database"}, "ground_state": {"method": "r²SCAN+U", "program": "dft", "energy_above_hull_meV_per_atom": 23, "magnetic_order": "ferromagnetic", "kind_of_order_is_decided_in_this_method": false}, "notes_on_the_results": {"notes": ["HSE06 gave no electronic permittivity. One of its runs stopped before its end. So PBEsol stood in for HSE06, with a U of 3.9 eV on Mn. In our tests PBEsol+U's value was 8 to 34% above HSE06's in seven magnets, and 81% in one with a narrow gap, so it doesn't compare well with another crystal's in HSE06.", "The second strongest line, at 227 cm⁻¹, is 96% as strong as the strongest, so a small error could make them change places.", "The Born charges, as means over directions and each element's atoms, are 4.27 for Bi, 3.35 for Mn and −2.73 for O. A line's dipole needn't follow from the mean Born charges, since their principal values run from 3.26 to 5.75 for Bi, from 2.75 to 4.37 for Mn and from −4.11 to −1.28 for O.", "The remaining notes are on the crystal's structure and ground state.", "An atom of Mn has a shortest bond of 1.75 Å, against 1.91 in the starting structure. So it may have ended in a lower spin state than the real crystal's, and then the structure, moments and gap aren't the real one's.", "The crystal's relaxation began in space group I23 with 33 atoms in the primitive cell, and didn't keep that symmetry.", "The magnetic order is undecided, since the lowest states are too close to rank with confidence. The spins lie 8.8 Å or more apart and hardly couple, so they would be paramagnetic at all but the lowest temperatures.", "The gap depends on the order: in r²SCAN+U and on the same k-points, another state, with opposed spins and no net moment, has a gap that is 0.06 eV wider."]}, "run_times": {"this_property": ["r²SCAN+U finite-difference Γ-point phonons with their ground state (33 atoms, 48 k-points, spin-polarised): 5.2 h on 16 vCPUs (AMD EPYC).", "r²SCAN+U single point with Berry-phase polarisation, 199 runs (33 atoms, 5×5×5 k-mesh, spin-polarised): 9.1 to 21 min each on 16 vCPUs, summing to 41 h.", "HSE06 single point (33 atoms, 3×3×3 k-mesh, spin-polarised): 2.2 h on 16 vCPUs (AMD EPYC).", "HSE06 DFPT permittivity and Born charges with their ground state, unfinished (33 atoms, 3×3×3 k-mesh, spin-polarised): 15 h on 32 vCPUs (AMD EPYC).", "PBEsol+U single point, 2 runs (33 atoms, spin-polarised): 33 s (3×3×3 k-mesh) and 2.2 min (96 k-points) on 16 vCPUs (AMD EPYC).", "PBEsol+U single point with band energies, 2 runs (33 atoms, 96 k-points, spin-polarised): 2.5 min (bands at 36 k-points) and 3.9 min (bands at 113 k-points) on 16 vCPUs (AMD EPYC).", "PBEsol+U DFPT permittivity and Born charges with their ground state (33 atoms, 48 k-points, 4×4×4 k-mesh for the field's response in a reduced basis, spin-polarised): 12 min on 32 vCPUs (AMD EPYC).", "Together these used 1254 vCPU-hours."]}}